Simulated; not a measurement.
{"formula": "LiC5H3O2N4·2H2O", "space_group": "P1", "property": "surface energy and band edges", "of": {"face": "(0 1 -1)", "terminations": ["H, with H at 0.63 Å beneath it as cut", "H, with O at 0.53 Å beneath it as cut"]}, "method": {"name": "r²SCAN+rVV10 on a slab", "program": "dft"}, "notes": ["The cut isn't flat, but goes round some atoms.", "The cut breaks 2.7 Li–O (1.88 Å) bonds per nm², besides 5.4 H···O (1.74 to 1.88 Å) hydrogen bonds, for the two new faces together.", "The slab's two sides differ, so its energy and stress are their means, and any pair of numbers is in the order of the terminations.", "The slab is bare and stoichiometric. A learned potential (PET-OMat) chose its cut.", "The remaining notes are on the crystal's structure and ground state.", "The gap in r²SCAN+rVV10 is typically 20 to 30% too narrow, by our tests."], "caution": "Some of these results are doubtful; see the notes after them.", "structure": {"cell": {"a": 4.434, "b": 5.44, "c": 8.351, "alpha": 105.48, "beta": 103.2, "gamma": 94.7}, "sites": [["Li", "1a", -0.0038, 0.0018, 0.0005], ["C", "1a", 0.1162, 0.6483, 0.5011], ["C", "1a", 0.2314, 0.6192, 0.7643], ["C", "1a", 0.7942, 0.9838, 0.5326], ["C", "1a", 0.93, 0.7681, 0.264], ["C", "1a", 0.9769, 0.822, 0.6062], ["O", "1a", 0.3772, 0.2153, 0.166], ["O", "1a", 0.6456, 0.1468, 0.6044], ["O", "1a", 0.7402, 0.2554, 0.9455], ["O", "1a", 0.8858, 0.7556, 0.1067], ["N", "1a", 0.0528, 0.8007, 0.7713], ["N", "1a", 0.1019, 0.6138, 0.3342], ["N", "1a", 0.2767, 0.5209, 0.6047], ["N", "1a", 0.7877, 0.9469, 0.3617], ["H", "1a", 0.3025, 0.3752, 0.2219], ["H", "1a", 0.3364, 0.5517, 0.8715], ["H", "1a", 0.4111, 0.3791, 0.5733], ["H", "1a", 0.4986, 0.2528, 0.0886], ["H", "1a", 0.6471, 0.0503, 0.2973], ["H", "1a", 0.6917, 0.2129, 0.8187], ["H", "1a", 0.8249, 0.4414, 0.993]], "relaxed_in": "r²SCAN+rVV10", "starting_structure": "a measured one from the Crystallography Open Database", "slab": {"atoms": 84, "thickness_A": 20.2, "surface_cell": {"a": 4.43, "b": 8.67, "gamma": 74.2}}}, "values": {"mean_surface_energy_J_per_m2": null, "ionisation_energy_eV": null, "electron_affinity_eV": null}, "ground_state": {"method": "r²SCAN+rVV10", "program": "dft", "energy_above_hull_meV_per_atom": 81, "magnetic_order": "none"}, "notes_on_the_results": {"notes": ["Those differ slightly, which adds to the error of any difference between the runs, and can by itself fail a check.", "As cut, the slab has an electric field inside, from a polar cut or from charge that passes between its sides, and it wasn't relaxed. Another termination of this face needn't have one. Such a field tilts a slab's levels, and makes its energy depend on its thickness. So its figures are unreliable, and none is given as a value.", "The remaining notes are on the crystal's structure and ground state.", "Its volume ends 5% smaller than in the measured structure from which it began. The calculation leaves out thermal and zero-point expansion."], "on_the_method": {"known_error": "None applies, since it gives no value."}}, "run_times": {"this_property": ["The learned potential PET-OMat, first guess at the structure, which DFT may not use (21 atoms): 12 s on 4 vCPUs (Intel Xeon).", "The learned potential PET-OMat, screening and relaxations of candidate slabs, 5 runs (at most 128 atoms): from 2.9 min (1 face) to 11 min (15 faces) on 16 vCPUs (Intel Xeon), summing to 28 min.", "r²SCAN+rVV10 single point, 18 runs: from 7 s (21 atoms, 81 k-points) to 5.5 min (126 atoms, 56 k-points, cell with vacuum) on 16 vCPUs, summing to 24 min.", "r²SCAN+rVV10 single point, 2 runs (84 atoms, cell with vacuum): 3.0 min (15 k-points) and 5.9 min (91 k-points) on 16 vCPUs.", "r²SCAN+rVV10 single point with band energies, 2 runs (21 atoms, bands at 1 k-point): 14 s (36 k-points) and 17 s (48 k-points) on 4 vCPUs (Intel Xeon).", "HSE06 single point with band energies (21 atoms, 36 k-points, bands at 4 k-points): 16 s on 16 vCPUs (Intel Xeon).", "Together these used 16 vCPU-hours.", "These runs were for 6 cuts of its faces together."]}}